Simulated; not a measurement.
{"formula": "MnV(PO4)2F2", "space_group": "P-1", "property": "electric field gradients and quadrupole couplings", "method": {"name": "r²SCAN+U (U = 1.7 eV on Mn and 1 eV on V)", "program": "dft", "known_error": "In our tests on 74 crystals, none a known magnet or with a U, 83 quadrupole couplings lay typically 10% from the measured ones, but small ones can be far off, and in four salts with nearly degenerate d orbitals Fe's Mössbauer splittings were mostly 1.6 to 3 times too large."}, "notes": ["The gradients are for atoms at rest. Vzz is the tensor's principal value of largest size. A coupling is the size of eQVzz/h, for the isotope's tabulated quadrupole moment Q (Stone, IAEA, INDC(NDS)-0833, 2021). A site's number counts its element's sites in the structure's order.", "The gradients are those of the magnetic state, whose order, uneven filling of the orbitals or slight distortion can give a site a gradient or an asymmetry that the structure's symmetry forbids. Where it makes a site's atoms differ, the largest is given. An NQR line leaves out the hyperfine field of that order, which would split it.", "The remaining notes are on the crystal's structure and ground state.", "In our tests on oxides, the gap in r²SCAN with a U missed measured ones by 0.5 eV on average, and was about as often too wide as too narrow.", "r²SCAN+U can choose the wrong magnetic order, or give one to a crystal that really has none."], "caution": "The crystal's structure or ground state is in some doubt; see the notes after the results.", "structure": {"cell": {"a": 5.041, "b": 5.091, "c": 7.235, "alpha": 109.17, "beta": 106.01, "gamma": 93.11}, "sites": [["Mn", "1a", 0, 0, 0], ["V", "1h", 0.5, 0.5, 0.5], ["P", "2i", 0.0772, 0.3747, 0.7471], ["O", "2i", 0.1463, 0.1391, 0.8281], ["O", "2i", 0.156, 0.6645, 0.9146], ["O", "2i", 0.2418, 0.3602, 0.5925], ["O", "2i", 0.2376, 0.6823, 0.3774], ["F", "2i", 0.3843, 0.1936, 0.263]], "relaxed_in": "r²SCAN+U (U = 1.7 eV on Mn and 1 eV on V)", "starting_structure": "a calculated one from the Materials Project"}, "values": {"sites": {"Mn": {"Vzz_1e21_V_per_m2": -0.57, "asymmetry": 0.32, "isotope": "55Mn", "quadrupole_coupling_size_MHz": 4.51, "highest_NQR_line_MHz": 1.33}, "V": {"Vzz_1e21_V_per_m2": 3.12, "asymmetry": 0.42, "Vzz_axis": "at 25° to its shortest bond (to F)", "isotope": "51V", "quadrupole_coupling_size_MHz": 3.93, "highest_NQR_line_MHz": 0.826}, "P": {"Vzz_1e21_V_per_m2": -2.73, "asymmetry": 0.71}, "O1": {"Vzz_1e21_V_per_m2": 9.88, "asymmetry": 0.35, "isotope": "17O", "quadrupole_coupling_size_MHz": 6.12, "highest_NQR_line_MHz": 1.79}, "O2": {"Vzz_1e21_V_per_m2": 10.1, "asymmetry": 0.42, "isotope": "17O", "quadrupole_coupling_size_MHz": 6.26, "highest_NQR_line_MHz": 1.82}, "O3": {"Vzz_1e21_V_per_m2": 9.63, "asymmetry": 0.07, "isotope": "17O", "quadrupole_coupling_size_MHz": 5.96, "highest_NQR_line_MHz": 1.79}, "O4": {"Vzz_1e21_V_per_m2": 9.23, "asymmetry": 0.19, "isotope": "17O", "quadrupole_coupling_size_MHz": 5.71, "highest_NQR_line_MHz": 1.7}, "F": {"Vzz_1e21_V_per_m2": 9.39, "asymmetry": 0.25}}}, "ground_state": {"method": "r²SCAN+U", "program": "dft", "energy_above_hull_meV_per_atom": 18, "magnetic_order": "antiferromagnetic"}, "notes_on_the_results": {"notes": ["By Löwdin's projections, V's d orbitals hold 2.98 electrons, and dxy + dx²−y² − (dxz + dyz)/2 − dz² is +0.11, with z along the axis of Vzz. These counts move charge from anions to cations, so they compare only between sites with like neighbours, and to about 0.03 electron. A positive imbalance makes Vzz more positive, but uneven p orbitals, which aren't counted, often outweigh it.", "The remaining notes are on the crystal's structure and ground state.", "The electrons with a U may settle in several states, and this is the lowest that a search found in this cell."]}, "run_times": {"this_property": ["r²SCAN+U single point with electric field gradients (28 atoms, 168 k-points, spin-polarised): 46 s on 16 vCPUs (AMD EPYC).", "r²SCAN+U single point (28 atoms, 168 k-points, spin-polarised): 90 s on 16 vCPUs (AMD EPYC).", "Together these used 36 vCPU-minutes."]}}